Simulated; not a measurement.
{"formula": "Cs2LiGa3F12", "space_group": "R-3m", "property": "electric field gradients and quadrupole couplings", "method": {"name": "r²SCAN", "program": "dft", "known_error": "In our tests on 74 crystals, 83 quadrupole couplings of various elements lay typically 10% from the measured ones, and within 25% four times in five, though small ones can be far off."}, "notes": ["The gradients are for atoms at rest. Vzz is the tensor's principal value of largest size. A coupling is the size of eQVzz/h, for the isotope's tabulated quadrupole moment Q (Stone, IAEA, INDC(NDS)-0833, 2021). A site's number counts its element's sites in the structure's order.", "The remaining notes are on the crystal's structure and ground state.", "The gap of a halide in r²SCAN is typically 25 to 35% too narrow, by our tests."], "values": {"sites": {"Cs": {"Vzz_1e21_V_per_m2": 1.34, "asymmetry": 0.0, "isotope": "133Cs", "quadrupole_coupling_size_MHz": 0.111, "highest_NQR_line_MHz": 0.024}, "Li": {"Vzz_1e21_V_per_m2": -0.007, "asymmetry": 0.0, "isotope": "7Li", "quadrupole_coupling_size_MHz": 0.0068, "highest_NQR_line_MHz": 0.0034}, "Ga": {"Vzz_1e21_V_per_m2": -9.32, "asymmetry": 0.03, "Vzz_axis": "towards a neighbouring F", "isotope": "69Ga", "quadrupole_coupling_size_MHz": 38.6, "highest_NQR_line_MHz": 19.3}, "F1": {"Vzz_1e21_V_per_m2": 11.1, "asymmetry": 0.36}, "F2": {"Vzz_1e21_V_per_m2": 10.7, "asymmetry": 0.09}}}, "structure": {"cell": {"a": 7.249, "c": 17.523}, "sites": [["Cs", "6c", 0, 0, 0.37], ["Li", "3a", 0, 0, 0], ["Ga", "9d", 0.5, 0, 0.5], ["F", "18h", 0.1281, 0.8719, 0.1872], ["F", "18h", 0.1338, 0.8662, 0.9346]], "relaxed_in": "r²SCAN", "starting_structure": "a calculated one from the Alexandria database"}, "ground_state": {"method": "r²SCAN", "program": "dft", "energy_above_hull_meV_per_atom": 0, "magnetic_order": "none"}, "notes_on_the_results": {"notes": ["Among the atoms of Ga, Vzz lies along 3 different directions.", "By Löwdin's projections, Ga's p orbital along the axis of Vzz holds 0.38 electrons, and the two across it 0.36 each on average. These counts move charge from anions to cations, so they compare only between sites with like neighbours, and to about 0.03 electron. In our tests an imbalance of under 0.2 electron followed the gradient poorly."]}, "run_times": {"this_property": ["r²SCAN single point with electric field gradients (18 atoms, 175 k-points): 26 s on 4 vCPUs (Intel Xeon).", "r²SCAN single point (18 atoms, 175 k-points): 35 s on 4 vCPUs (Intel Xeon).", "Together these used 4.1 vCPU-minutes."]}}